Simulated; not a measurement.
{"formula": "Sn2SeS", "space_group": "Pmn2_1", "property": "second-order optical susceptibility", "method": {"name": "r²SCAN perturbation theory to third order, for the electrons at low frequency with the ions held, on the structure from r²SCAN+rVV10", "program": "The DFT code, with our own scripts for the figures over directions", "known_error": "In our tests on CdTe, ZnGeP₂, GaAs and ZnO, whose gaps in r²SCAN are under 1.5 eV, the largest entries were 1.2, 1.2, 1.35 and 3.2 times those measured with infrared light (ZnO's by Zu et al., arXiv:2304.14532), and a smaller entry was far rougher."}, "notes": ["The response has local fields but no excitons, and keeps r²SCAN's own gap, which is about 0.9 eV on its k-mesh, though a mesh can miss the band edges.", "d is half of χ⁽²⁾, in Voigt's notation with x, y and z along a, b and c. Symmetry, and Kleinman's at low frequency, gives the entries that aren't listed, and all change sign in the inverted crystal.", "A powder's d is Kurtz and Perry's root mean square over orientations, which ignores phase matching. The largest d is a size, without its sign.", "Where a cation has a lone pair, as Pb, Bi and Sn can, r²SCAN can greatly overstate the polar distortion, as it did in PbTiO₃ and Sn₂P₂S₆.", "The values leave out spin–orbit coupling."], "caution": "The crystal's structure or ground state is in some doubt; see the notes after the results.", "structure": {"cell": {"a": 4.038, "b": 11.342, "c": 4.524}, "sites": [["Sn", "2a", 0, 0.1278, 0], ["Sn", "2a", 0, 0.6364, 0.2549], ["Se", "2a", 0, 0.3952, 0.349], ["S", "2a", 0, 0.9019, 0.8756]], "relaxed_in": "r²SCAN+rVV10", "starting_structure": "a calculated one from the Open Quantum Materials Database"}, "values": {"powder_d_pm_per_V": 16.2, "largest_d_with_pump_and_harmonic_polarised_alike_pm_per_V": 27.5, "light_polarised_for_that_d": "at θ = 52° from z and φ = 0° from x", "d_pm_per_V": {"d31": -22.4, "d33": -7.8, "d32": -3.77}, "refractive_indices_for_light_polarised": {"along a": 3.855, "along b": 3.68, "along c": 3.59}, "miller_ratio_pm_per_V": 0.008}, "ground_state": {"method": "r²SCAN+rVV10", "program": "dft", "energy_above_hull_meV_per_atom": 5, "magnetic_order": "none"}, "notes_on_the_results": {"notes": ["Miller's ratio is the powder's d over the cube of the mean linear susceptibility. The run bounds its own numerical error at 0.23 pm/V in an entry of d.", "The remaining notes are on the crystal's structure and ground state.", "At its size, the gap in r²SCAN+rVV10 is typically 20 to 40% too narrow, by our tests, and can be under half the real one."]}, "run_times": {"this_property": ["r²SCAN DFPT Raman tensors and χ⁽²⁾ with their ground state (8 atoms, 60 k-points, 780-point k-mesh for the density and further k-points of its own for the field's response): 15 min on 16 vCPUs (Intel Xeon)."]}}